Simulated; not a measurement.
{"step": "Si3H8* → SiH3SiH2SiH2* + H*", "covered_by": "Si*, 21 in the cell, or 16.9 a nm²", "face": "tetragonal MoSi₂(112)", "about": "Part of a network of reactions for the thermal atomic layer deposition of MoSi2 on itself. The slab was cut from the crystal at rev-vdW-DF2's lattice (a = 3.215, c = 7.867 Å), and is 8.3 Å thick, with its lowest 57% of atoms held and Si outermost. In rev-vdW-DF2 it had the lowest surface energy of 19 endings of 9 low-index faces that aren't polar, each in its smallest cell, at chemical potentials midway between those of the film's equilibria with its two neighbouring solids. In rev-vdW-DF2's tests of this slab with Cl, CO and an adatom, a finer k-mesh than the energies' moved an energy of adsorption by up to 0.02 eV (1.8%), a wider cell (where the site was the same) by 0.03 eV (2.3%), and more held layers by 0.09 eV (7.4%), where the percentages are of those energies' mean size. Its outer atoms shift off their symmetric places, in patterns that lie within 0.02 eV a cell of one another. The film is taken to be this form of the crystal, though it may grow in another, or be amorphous.", "method": "Plane-wave PAW DFT in our DFT code. rev-vdW-DF2 made the structures and vibrations, from starts that learned potentials proposed, and r²SCAN+rVV10, optB88-vdW and RPBE are single points on those structures. optB88-vdW is close kin to rev-vdW-DF2, so their agreement shows little. RPBE has no dispersion, so it binds large fragments too weakly, to the slab and to each other. A star marks what is adsorbed. Energies are electronic, with no zero-point energy unless they say so. PET-MAD ran with D3 dispersion. The slab is Mo24Si60, with its lowest 48 atoms held, in a cell of 1.24 nm² by 30 Å, with a dipole correction. Its k-mesh is 2×2 shifted for structures and 3×3 for energies, which are extrapolated from a Gaussian smearing of 0.2 eV. Each energy had a search for lower electronic states. rev-vdW-DF2's also tested for a magnet, and the other methods have spin only where it found one. In a bond or a structure the slab's atoms are marked (s) and the layer's (l), and z is from the slab's highest atom under the layer alone. Atoms count as bonded within 1.22 times the sum of their covalent radii plus 0.1 Å, and hollows of different stacking aren't told apart. Wavenumbers are with the slab held still, so by the reduced mass the stretch of a bond to one of its atoms is too low, by up to about half where that atom is much the lighter. The layer is held still too, so the stretch of a heavy atom's bond to one of its light atoms can be several times too low. The layer serves as the surface. Its atoms stay near their places in the lowest arrangement found in which all touch the slab, and none of the slab's moves by over about 1.8 Å. Each energy is taken against that layer alone. Whatever the equation names is added to the whole layer. Whether such a layer would form, or last at a process's temperature, isn't tested here. Each reactant and product is at its lowest found, in a cell of its own with the whole layer. But Si3H8* was sought by landing the free molecule, so a lower form may lie behind a barrier. A path may pass through such a form, and the values still count from the given one.", "the_layer_alone_in_rev-vdW-DF2": {"copies_by_their_bonds": {"Si to 1 Si": 10, "Si to 1 Mo and 2 Si": 5, "Si to 1 Mo and 3 Si": 2, "no bond to the slab": 2, "Si to 1 Mo and 1 Si": 1, "Si to 1 Mo and 4 Si": 1}, "contacts_of_bonding_length_between_copies": {"Si–Si": 33}, "it_rebuilds_the_face": "It moves atoms of the slab by up to about 1.6 Å."}, "search": "The learned potential PET-MAD began 18 scans and 40 guesses with the bonds half made, and refined the lowest. DFT tried 2 of its lowest paths, and a lower one may exist. Moves between sites are taken to be faster than the step.", "known_errors": ["Against 15 barriers of small molecules on Ru, Rh, Ir and NiAl, derived from measurements (three are those of functionals that match molecular beams, one of them RPBE), the mean absolute error was 0.41 eV (46% of the mean size) in rev-vdW-DF2, 0.50 (55%) in r²SCAN+rVV10, 0.35 (39%) in optB88-vdW and 0.16 (18%) in RPBE. On average rev-vdW-DF2 put the 7 from the gas 0.56 eV (77%) too low, the 5 splittings on the surface 0.29 eV (31%) too low and the 3 recombinations 0.28 eV (22%) too high. In rev-vdW-DF2, 29 differences between them of over 0.2 eV (0.87 on average) were 58% off, and 86% had the right sign. So rev-vdW-DF2 missed our pass mark (0.2 eV and 25%, with differences under 50% off and 85% right in sign). RPBE met it. Trends between faces are barely tested. No measured case had a halogen, a precursor or a large ligand, or was on Mo or a silicide.", "That check is of clean faces. Among spectators only two values were checked, water's binding among O on Ru and CO's barrier to burning among O on Rh (with 0.44 of a layer, against the measured 0.5), and the mean absolute error was 0.18 eV (20% of the mean size) in rev-vdW-DF2, 0.33 (37%) in r²SCAN+rVV10, 0.18 (21%) in optB88-vdW and 0.27 (30%) in RPBE. These are too few for a pass.", "A lower arrangement may exist. A fragment that is no step's reactant has seldom had such a start.", "Of 161 random states and tops on covered faces, a search twice as long from another seed found one lower by over 0.1 eV for 29 (18%), by 1.12 eV at most, and only a higher one for 25. It found one for 1 of the 2 that had none.", "In 14 random cases with no spin in the narrower cells, VASP's r²SCAN+rVV10 gave the saddles' heights over their two ends within 0.008 eV of this program's on average (1.0% of their mean size), and 0.04 eV at worst."], "outcome": "The top is a saddle that was converged on DFT's forces, with a negative curvature along its mode. DFT relaxations from its two sides gave the structures before and after it. Those could stop at 0.05 eV/Å, so either may be a shelf and no true minimum.", "top_above_the_reactants_eV": {"covered": {"rev-vdW-DF2": 0.5, "r²SCAN+rVV10": 0.54, "optB88-vdW": 0.55, "RPBE": 0.65, "range": "0.15 eV, 27% of their mean size (0.05 eV without RPBE)"}, "clean": {"rev-vdW-DF2": 0.3, "r²SCAN+rVV10": 0.32, "optB88-vdW": 0.39, "RPBE": 0.46}}, "top_above_the_free_molecule_eV": {"covered": {"rev-vdW-DF2": -0.14, "r²SCAN+rVV10": -0.09, "optB88-vdW": -0.19, "RPBE": 1.06, "range": "1.25 eV, 338% of their mean size (0.10 eV without RPBE)", "signs": "differ, but only by RPBE's"}, "clean": {"rev-vdW-DF2": -0.24, "r²SCAN+rVV10": -0.21, "optB88-vdW": -0.25, "RPBE": 0.74}}, "top_above_the_products_eV": {"covered": {"rev-vdW-DF2": 1.79, "r²SCAN+rVV10": 2.06, "optB88-vdW": 1.83, "RPBE": 1.91, "range": "0.27 eV, 14% of their mean size (0.27 eV without RPBE)"}, "clean": {"rev-vdW-DF2": 1.46, "r²SCAN+rVV10": 1.65, "optB88-vdW": 1.53, "RPBE": 1.6}}, "reaction_energy_eV": {"covered": {"rev-vdW-DF2": -1.29, "r²SCAN+rVV10": -1.52, "optB88-vdW": -1.28, "RPBE": -1.26, "range": "0.26 eV, 19% of their mean size (0.24 eV without RPBE)", "signs": "agree"}, "clean": {"rev-vdW-DF2": -1.16, "r²SCAN+rVV10": -1.33, "optB88-vdW": -1.14, "RPBE": -1.14}}, "rise_of_the_top_from_the_clean_face_eV": {"rev-vdW-DF2": 0.1, "r²SCAN+rVV10": 0.11, "optB88-vdW": 0.07, "RPBE": 0.33, "range": "0.26 eV, 170% of their mean size (0.04 eV without RPBE)", "signs": "agree"}, "rates": {"about": "By transition-state theory, at kT/h over the highest in free energy of the top and the two sides, with no tunnelling, diffusion or count of equivalent paths. Where two fragments meet, a constant is per site, and is to be multiplied by both coverages. The adsorbate's atoms vibrate harmonically on a rigid slab, with imaginary modes and those under 50 cm⁻¹ raised to that, which understates the entropy of what is loosely bound. They leave out the layer's own vibrations and the entropy of its arrangements.", "°C": [200, 300, 400], "forward": {"rev-vdW-DF2_zero_point_change_to_the_top_eV": -0.03, "rev-vdW-DF2_prefactor_over_the_top_at_300_°C_per_s": "5.1e+11", "log10_rate_constant_per_s": {"rev-vdW-DF2": [6.7, 7.6, 8.2], "r²SCAN+rVV10": [6.3, 7.3, 7.9], "optB88-vdW": [6.3, 7.2, 7.9], "RPBE": [5.2, 6.3, 7.1], "range": [1.5, 1.3, 1.1], "range_without_RPBE": [0.4, 0.4, 0.3]}}, "backward": {"rev-vdW-DF2_zero_point_change_to_the_top_eV": -0.03, "rev-vdW-DF2_prefactor_over_the_top_at_300_°C_per_s": "3.1e+12", "log10_rate_constant_per_s": {"rev-vdW-DF2": [-6.2, -3.0, -0.7], "r²SCAN+rVV10": [-9.1, -5.3, -2.7], "optB88-vdW": [-6.7, -3.3, -1.0], "RPBE": [-7.5, -4.0, -1.6], "range": [2.9, 2.3, 2.0], "range_without_RPBE": [2.9, 2.3, 2.0]}}, "from_the_gas": {"about": "Of an ideal gas that is trapped at every collision, and then either leaves or takes this step, on 15 sites a nm².", "collisions_per_site_and_s_at_10_Pa": [8400.0, 7600.0, 7000.0], "log10_chance_per_collision": {"rev-vdW-DF2": [-3.6, -3.8, -3.8], "r²SCAN+rVV10": [-4.1, -4.2, -4.2], "optB88-vdW": [-3.1, -3.3, -3.5], "RPBE": [-16.4, -14.4, -12.9], "range": [13.3, 11.1, 9.4], "range_without_RPBE": [1.0, 0.9, 0.7]}}}, "in_rev-vdW-DF2": {"apart": {"Si3H8*": "no bond to the slab", "H*": "H to 1 Si", "SiH3SiH2SiH2*": "Si to 1 Si"}, "along_the_path": {"before": {"eV_against_the_top_on_the_structures_mesh": -0.32, "parting_Si1–H4_Å": 1.51, "bonded": "no bond to the slab"}, "top": {"eV_against_the_top_on_the_structures_mesh": 0.0, "parting_Si1–H4_Å": 1.73, "bonded": "Si to 1 Si; H to 1 Si"}, "after": {"eV_against_the_top_on_the_structures_mesh": -0.73, "parting_Si1–H4_Å": 2.93, "bonded": "Si to 1 Si; H to 1 Si"}}, "at_the_top": {"bonds_to_the_slab_Å": {"Si1–Si(l)": [2.74], "H4–Si(l)": [1.64]}, "own_bonds_Å": {"Si1–H2": 1.5, "Si1–H3": 1.5, "Si1–H4": 1.73, "Si1–Si5": 2.37, "Si5–H6": 1.5, "Si5–H7": 1.5, "Si5–Si8": 2.37, "Si8–H9": 1.5, "Si8–H10": 1.49, "Si8–H11": 1.49}, "bader_charge_e": -0.34, "bader_charges_e": {"Si1": 1.56, "Si5": 1.33, "Si8": 1.97}, "work_function_eV": {"the_layer_alone": 4.59, "with_it": 4.39}, "wavenumbers_cm-1": "68i 41 57 74 85 102 125 139 361 379 382 416 445 476 499 598 611 674 708 832 846 878 895 912 977 1453 2074 2090 2104 2118 2130 2144 2152", "structure_Å": "Si1 0.00 0.00 3.69; H2 -0.12 -1.02 4.79; H3 1.46 0.16 3.39; H4 -0.16 -1.31 2.56; Si5 -0.97 1.99 4.54; H6 -1.69 2.77 3.49; H7 -1.98 1.56 5.56; Si8 0.73 3.25 5.60; H9 0.48 3.24 7.08; H10 2.07 2.64 5.35; H11 0.73 4.66 5.12; Si(l) -1.65 -1.25 1.91"}}, "notes": ["Si3H8* is taken as it lands from the gas, with no full bond from its Si to the slab. A form with one may be much lower, and may be the one in which it lands on another face.", "In RPBE the reactant lies above the free molecule at this structure, so barriers and rates from that state mean little there."], "doubts": ["Some of these results are doubtful; see the notes after them."], "notes_on_the_results": {"doubts": ["Si3H8* moves distant atoms of the slab or the layer by up to 0.57 Å, so its energy may include a change of the face itself.", "H* moves distant atoms of the slab or the layer by up to 0.57 Å, so its energy may include a change of the face itself.", "SiH3SiH2SiH2* moves distant atoms of the slab or the layer by up to 0.58 Å, so its energy may include a change of the face itself.", "The top moves distant atoms of the slab or the layer by up to 0.58 Å, so its energy may include a change of the face itself.", "The top is taken against the reactant's rearranged layer too."]}, "run_times": ["a search for a fragment's layers with the learned potential PET-MAD (113 atoms): 2,237 s on 16 vCPUs (AMD EPYC).", "anneals by molecular dynamics, and relaxations with a learned potential, and not DFT (105 atoms): 147 s on one shared H100.", "relaxations with a learned potential, and not DFT (105 atoms): 1 s on one shared H100.", "rev-vdW-DF2 relaxation of a slab in our DFT code, 5 runs (105 atoms): 83 to 155 s each on 16 vCPUs (AMD EPYC).", "rev-vdW-DF2 single point on a slab in our DFT code, with a search for lower electronic states, 6 runs (105 to 116 atoms): 20 to 846 s each on 16 vCPUs (AMD EPYC, Intel Xeon).", "a search for a fragment's poses with the learned potential PET-MAD (116 atoms): 909 s on 16 vCPUs (AMD EPYC).", "a search for a step's saddles with the learned potential PET-MAD (116 atoms): 1,791 s on 16 vCPUs (Intel Xeon).", "rev-vdW-DF2 search for a saddle and its ends in our DFT code, with the learned potential PET-MAD choosing the steps (116 atoms): 1,562 s on 16 vCPUs (Intel Xeon).", "r²SCAN+rVV10 single point on a slab in our DFT code, with a search for lower electronic states, 3 runs (105 to 116 atoms): 149 to 295 s each on 16 vCPUs (AMD EPYC, Intel Xeon).", "optB88-vdW single point on a slab in our DFT code, with a search for lower electronic states, 3 runs (105 to 116 atoms): 53 to 86 s each on 16 vCPUs (AMD EPYC, Intel Xeon).", "RPBE single point on a slab in our DFT code, with a search for lower electronic states, 3 runs (105 to 116 atoms): 41 to 200 s each on 16 vCPUs (AMD EPYC, Intel Xeon).", "rev-vdW-DF2 force constants of an adsorbate by finite differences in our DFT code, 2 runs (116 atoms): 732 to 829 s each on 16 vCPUs (AMD EPYC, Intel Xeon)."]}